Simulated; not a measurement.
{"material": "amorphous Zn₀.₈La₀.₂O₁.₁ on GaN", "family": "amorphous insulators on GaN and silicon carbide", "design": {"channel": "GaN", "host": "Zn", "guest": "La", "share": 0.2, "nitrogen": 0}, "what": "one cell of amorphous Zn₀.₈La₀.₂O₁.₁", "formula": "La12Zn48O66", "method": "Quenched from the melt with the learned potential PET-MAD, which also gave the vibrations, and relaxed with its cell in r²SCAN (our DFT code). The gap with vibrations is from one snapshot, so its difference from the gap at rest is noisy. A gap is at Γ. It passes over one filled level for every 20 anions, and up to as many empty ones that are spread over fewer than ten atoms. The optical permittivity is from r²SCAN in VASP.", "check_against_measurements": {"summary": "Barriers for holes were compared with 18 photoemission values from three groups, mostly of simple oxides on GaN. A change of insulator within one group's values was 0.63 eV off, against 1.03 eV for predicting no change, but among the metal oxides alone it was hardly better than predicting no change. Barriers for electrons failed the same check (1.6 eV off, no better than no change), and oxynitrides, the interface's own dipole and the other properties are unchecked.", "properties": {"barrier for holes": {"bar": "missed, with an error in a change of 0.63 eV, where 0.5 was allowed and predicting no change gives 1.03", "least_change_taken_as_resolved": "0.65 eV"}}, "failed": {"barrier for electrons": "an error in a change of 1.63 eV, against a bar of 0.50 and 1.60 for predicting no change"}}, "known_limit": "Against 12 measured cases on GaN and SiC, ten of this method's conduction edges were within about 0.8 eV, as often high as low. MgO's was about 3 eV too low, and that of an oxide of Al and Ti 1.5 eV too high. So a change in the barrier for electrons between insulators was no better than predicting none.", "caveats": ["By our own rule, a cell is partly crystallised if its cations' strongest Bragg peak is over half a perfect crystal's. Glassy ones have 0.15 to 0.4 of it, and some lie between.", "The hybrid's gaps of these glasses can miss those of real films by about 2 eV either way. Silica's is 9.9 eV against a measured 8.9 (Afanas'ev and Stesmans, 2000), and MgO's barriers on GaN are 2.3 eV for holes and 0.1 for electrons, against a measured 1.2 and 2.8 (Supardan and colleagues, 2019)."], "quench_ps": 15.6, "partly_crystallised": false, "density_g_cm3": 5.494, "optical_permittivity_zz": 4.0, "gap_ev": {"r2scan": 2.015, "hse06": 3.18, "dielectric_dependent_pbe0": 3.908, "dielectric_dependent_pbe0_with_vibrations": 3.77}, "cations": {"La": {"anions_around": 7.083, "median_bond_angstrom": 2.469}, "Zn": {"anions_around": 3.812, "median_bond_angstrom": 1.974}}, "largest_force_left_ev_angstrom": 0.037, "structure_from_learned_potential": {"lattice_angstrom": [[12.107, 0.0, 0.0], [0.0, 12.107, 0.0], [0.0, 0.0, 12.107]], "sites_fractional": [["O", 0.6722, 0.6901, 0.1044], ["Zn", 0.3076, 0.4587, 0.4215], ["O", 0.1858, 0.1468, 0.4293], ["Zn", 0.0647, 0.5359, 0.4384], ["O", 0.7832, 0.2222, 0.2161], ["O", 0.8089, 0.2362, 0.925], ["O", 0.5418, 0.499, 0.029], ["O", 0.2291, 0.9709, 0.9478], ["La", 0.7313, 0.5319, 0.5415], ["Zn", 0.396, 0.8496, 0.6497], ["O", 0.292, 0.4986, 0.1699], ["O", 0.612, 0.1279, 0.048], ["O", 0.608, 0.9204, 0.1498], ["O", 0.5719, 0.9096, 0.4067], ["Zn", 0.638, 0.811, 0.5157], ["O", 0.0737, 0.7145, 0.809], ["Zn", 0.5372, 0.0663, 0.1847], ["O", 0.1572, 0.4151, 0.3798], ["La", 0.2712, 0.7831, 0.8824], ["Zn", 0.2318, 0.6291, 0.0908], ["La", 0.8131, 0.8216, 0.0587], ["Zn", 0.2717, 0.6034, 0.6494], ["Zn", 0.6608, 0.6368, 0.2545], ["Zn", 0.1022, 0.2775, 0.4471], ["Zn", 0.4455, 0.6825, 0.445], ["La", 0.9405, 0.4466, 0.0107], ["O", 0.834, 0.6273, 0.6897], ["Zn", 0.7654, 0.6365, 0.8379], ["Zn", 0.6149, 0.4439, 0.7986], ["Zn", 0.4617, 0.3762, 0.5753], ["O", 0.9294, 0.489, 0.5092], ["O", 0.8331, 0.0101, 0.0342], ["O", 0.7652, 0.5752, 0.346], ["O", 0.3179, 0.6154, 0.3769], ["Zn", 0.2982, 0.9133, 0.1673], ["O", 0.1381, 0.634, 0.558], ["O", 0.1117, 0.5511, 0.0124], ["O", 0.0956, 0.3232, 0.6113], ["O", 0.0006, 0.8434, 0.9828], ["Zn", 0.0349, 0.9383, 0.6018], ["Zn", 0.8257, 0.3447, 0.8059], ["O", 0.8789, 0.6342, 0.9854], ["O", 0.1702, 0.9848, 0.6554], ["O", 0.3582, 0.8084, 0.5031], ["Zn", 0.7518, 0.096, 0.1317], ["Zn", 0.1661, 0.4018, 0.2154], ["Zn", 0.2376, 0.4858, 0.9092], ["Zn", 0.3929, 0.5947, 0.2376], ["O", 0.7752, 0.0195, 0.369], ["Zn", 0.6828, 0.2859, 0.5685], ["O", 0.375, 0.9451, 0.771], ["O", 0.4091, 0.1366, 0.8863], ["O", 0.467, 0.7888, 0.9773], ["Zn", 0.6845, 0.8974, 0.2897], ["O", 0.0347, 0.9091, 0.4456], ["Zn", 0.4106, 0.9339, 0.4163], ["O", 0.0135, 0.3605, 0.1737], ["O", 0.2642, 0.942, 0.3248], ["Zn", 0.8763, 0.1369, 0.3302], ["Zn", 0.0563, 0.2025, 0.1784], ["O", 0.9156, 0.8992, 0.6895], ["Zn", 0.5283, 0.6786, 0.6894], ["Zn", 0.0806, 0.282, 0.7717], ["Zn", 0.878, 0.6888, 0.345], ["O", 0.9829, 0.3905, 0.8245], ["O", 0.8091, 0.338, 0.6518], ["Zn", 0.2447, 0.0663, 0.5506], ["O", 0.1823, 0.1839, 0.8222], ["La", 0.6402, 0.3232, 0.0652], ["O", 0.3821, 0.0448, 0.1341], ["O", 0.942, 0.2559, 0.4204], ["O", 0.7971, 0.7813, 0.4852], ["O", 0.4898, 0.3202, 0.1883], ["O", 0.3951, 0.0646, 0.5107], ["O", 0.6304, 0.1415, 0.5735], ["Zn", 0.4231, 0.2934, 0.845], ["O", 0.0068, 0.077, 0.2568], ["O", 0.2388, 0.7827, 0.1138], ["O", 0.5724, 0.6559, 0.5308], ["Zn", 0.5638, 0.3102, 0.3357], ["La", 0.8485, 0.391, 0.3006], ["Zn", 0.6736, 0.1581, 0.8843], ["O", 0.2179, 0.2464, 0.1895], ["La", 0.1799, 0.7596, 0.4066], ["O", 0.3846, 0.2781, 0.6866], ["O", 0.328, 0.3604, 0.9581], ["O", 0.6884, 0.3606, 0.4202], ["O", 0.756, 0.4726, 0.8869], ["Zn", 0.0318, 0.6812, 0.9635], ["Zn", 0.1166, 0.0202, 0.3506], ["La", 0.0224, 0.5517, 0.698], ["O", 0.0582, 0.1293, 0.0261], ["Zn", 0.6816, 0.8886, 0.7742], ["La", 0.4876, 0.9834, 0.9586], ["La", 0.3494, 0.1829, 0.32], ["Zn", 0.8814, 0.9015, 0.3979], ["O", 0.823, 0.8165, 0.2607], ["O", 0.7819, 0.8015, 0.8538], ["O", 0.6224, 0.0274, 0.8185], ["Zn", 0.533, 0.7761, 0.1214], ["La", 0.2578, 0.1763, 0.0053], ["Zn", 0.8482, 0.7715, 0.632], ["O", 0.592, 0.6073, 0.814], ["Zn", 0.4854, 0.6247, 0.9389], ["O", 0.3682, 0.7042, 0.7237], ["O", 0.7793, 0.4472, 0.1264], ["Zn", 0.9349, 0.3327, 0.562], ["Zn", 0.6332, 0.0684, 0.4361], ["O", 0.3366, 0.4786, 0.5767], ["La", 0.484, 0.1027, 0.6845], ["Zn", 0.0815, 0.9716, 0.009], ["O", 0.5849, 0.2984, 0.8635], ["O", 0.1981, 0.4883, 0.7578], ["Zn", 0.9117, 0.1347, 0.9792], ["Zn", 0.704, 0.555, 0.0299], ["O", 0.578, 0.842, 0.6638], ["O", 0.3248, 0.6134, 0.9518], ["Zn", 0.2361, 0.0367, 0.7939], ["Zn", 0.2504, 0.3657, 0.6616], ["Zn", 0.9528, 0.8291, 0.8257], ["O", 0.5447, 0.1407, 0.3221], ["O", 0.0305, 0.6578, 0.3399], ["O", 0.5096, 0.6909, 0.2649], ["Zn", 0.4089, 0.4185, 0.0863], ["O", 0.421, 0.3378, 0.4199], ["O", 0.5989, 0.4193, 0.6378]]}, "structure_after_r2scan": {"lattice_angstrom": [[11.93, -0.021, -0.279], [-0.021, 12.089, -0.045], [-0.279, -0.045, 12.291]], "sites_fractional": [["O", 0.68, 0.6941, 0.0991], ["Zn", 0.3099, 0.4523, 0.4139], ["O", 0.1855, 0.1452, 0.4419], ["Zn", 0.0647, 0.5363, 0.4382], ["O", 0.7799, 0.2171, 0.2104], ["O", 0.8165, 0.2376, 0.9249], ["O", 0.5386, 0.5035, 0.0255], ["O", 0.2408, 0.9584, 0.9432], ["La", 0.7295, 0.5269, 0.5334], ["Zn", 0.4097, 0.8544, 0.6445], ["O", 0.2901, 0.5075, 0.1709], ["O", 0.6028, 0.1325, 0.0437], ["O", 0.6153, 0.9327, 0.1486], ["O", 0.5731, 0.9081, 0.4063], ["Zn", 0.6378, 0.8061, 0.512], ["O", 0.0686, 0.7186, 0.8008], ["Zn", 0.535, 0.0749, 0.1824], ["O", 0.1528, 0.4136, 0.3783], ["La", 0.2668, 0.785, 0.8467], ["Zn", 0.2274, 0.6365, 0.0822], ["La", 0.8257, 0.8207, 0.0653], ["Zn", 0.2722, 0.6036, 0.6413], ["Zn", 0.6543, 0.6318, 0.243], ["Zn", 0.1038, 0.2784, 0.4487], ["Zn", 0.4305, 0.6649, 0.474], ["La", 0.9399, 0.4444, 0.01], ["O", 0.8287, 0.6245, 0.6897], ["Zn", 0.769, 0.635, 0.8381], ["Zn", 0.6153, 0.4407, 0.7956], ["Zn", 0.4598, 0.3729, 0.5768], ["O", 0.9288, 0.4879, 0.5064], ["O", 0.8284, 0.0081, 0.0256], ["O", 0.7576, 0.5696, 0.3406], ["O", 0.3158, 0.6094, 0.3807], ["Zn", 0.306, 0.908, 0.1786], ["O", 0.1352, 0.6371, 0.5543], ["O", 0.1108, 0.5506, 0.0044], ["O", 0.0943, 0.3235, 0.613], ["O", 0.0099, 0.8405, 0.9825], ["Zn", 0.0367, 0.9332, 0.6067], ["Zn", 0.8299, 0.3435, 0.8035], ["O", 0.8788, 0.6344, 0.9825], ["O", 0.1737, 0.983, 0.6664], ["O", 0.355, 0.8063, 0.5031], ["Zn", 0.7451, 0.0886, 0.1244], ["Zn", 0.1702, 0.405, 0.2158], ["Zn", 0.2366, 0.4911, 0.9069], ["Zn", 0.3728, 0.635, 0.2398], ["O", 0.7763, 0.0186, 0.3783], ["Zn", 0.6843, 0.2829, 0.5679], ["O", 0.3847, 0.9462, 0.7662], ["O", 0.3901, 0.1376, 0.8788], ["O", 0.4703, 0.793, 0.9707], ["Zn", 0.683, 0.8988, 0.2908], ["O", 0.0395, 0.9074, 0.4509], ["Zn", 0.412, 0.928, 0.4192], ["O", 0.0137, 0.3578, 0.1714], ["O", 0.2657, 0.9537, 0.3272], ["Zn", 0.8712, 0.1343, 0.328], ["Zn", 0.0568, 0.2003, 0.1857], ["O", 0.9137, 0.8998, 0.6882], ["Zn", 0.5409, 0.6798, 0.6939], ["Zn", 0.0792, 0.2836, 0.7684], ["Zn", 0.8702, 0.6862, 0.347], ["O", 0.9879, 0.3969, 0.825], ["O", 0.8151, 0.3368, 0.6511], ["Zn", 0.2455, 0.0575, 0.5588], ["O", 0.1598, 0.1768, 0.8384], ["La", 0.6357, 0.3267, 0.0611], ["O", 0.3769, 0.041, 0.1327], ["O", 0.9417, 0.2551, 0.4173], ["O", 0.7987, 0.7745, 0.4843], ["O", 0.496, 0.3262, 0.1859], ["O", 0.3969, 0.0548, 0.5199], ["O", 0.6329, 0.1383, 0.5757], ["Zn", 0.4149, 0.2958, 0.8485], ["O", 0.0029, 0.0762, 0.2598], ["O", 0.2583, 0.7579, 0.1839], ["O", 0.5735, 0.6525, 0.5367], ["Zn", 0.5615, 0.3102, 0.3334], ["La", 0.8473, 0.3886, 0.296], ["Zn", 0.6775, 0.1584, 0.8898], ["O", 0.2204, 0.2473, 0.196], ["La", 0.1774, 0.7588, 0.3925], ["O", 0.3802, 0.2807, 0.6882], ["O", 0.3252, 0.3649, 0.9614], ["O", 0.6914, 0.3552, 0.4212], ["O", 0.757, 0.4675, 0.8868], ["Zn", 0.0303, 0.6781, 0.9493], ["Zn", 0.1126, 0.0211, 0.3586], ["La", 0.0209, 0.5505, 0.6916], ["O", 0.0644, 0.1185, 0.0383], ["Zn", 0.6845, 0.8945, 0.7781], ["La", 0.4785, 0.9841, 0.955], ["La", 0.3443, 0.1709, 0.3298], ["Zn", 0.8818, 0.8987, 0.4044], ["O", 0.8246, 0.8191, 0.2643], ["O", 0.7848, 0.8021, 0.8552], ["O", 0.6203, 0.0296, 0.822], ["Zn", 0.541, 0.784, 0.1137], ["La", 0.2556, 0.1832, 0.0125], ["Zn", 0.8451, 0.7689, 0.6339], ["O", 0.5919, 0.6049, 0.82], ["Zn", 0.4826, 0.6302, 0.9385], ["O", 0.376, 0.705, 0.7127], ["O", 0.7797, 0.45, 0.1234], ["Zn", 0.9316, 0.329, 0.5558], ["Zn", 0.6335, 0.066, 0.4394], ["O", 0.3373, 0.4794, 0.5703], ["La", 0.4892, 0.1102, 0.6865], ["Zn", 0.0958, 0.9685, 0.0017], ["O", 0.58, 0.295, 0.8597], ["O", 0.205, 0.4965, 0.7532], ["Zn", 0.9163, 0.1308, 0.983], ["Zn", 0.7034, 0.5585, 0.0236], ["O", 0.5861, 0.8406, 0.6602], ["O", 0.3157, 0.6295, 0.9482], ["Zn", 0.2477, 0.0489, 0.7993], ["Zn", 0.249, 0.3724, 0.6574], ["Zn", 0.9474, 0.8357, 0.8278], ["O", 0.5412, 0.139, 0.3238], ["O", 0.0242, 0.6532, 0.3355], ["O", 0.5134, 0.7033, 0.2473], ["Zn", 0.4082, 0.4322, 0.0956], ["O", 0.4214, 0.332, 0.4207], ["O", 0.602, 0.4156, 0.6369]]}, "run_times": ["r²SCAN and HSE06 on the channel's crystal in our DFT code (4 atoms): 11 s on 16 vCPUs (Intel Xeon).", "melt, quench and vibrations of the glass with PET-MAD, 6 runs (126 atoms): 1,980 to 3,028 s each on 4 vCPUs (AMD EPYC).", "r²SCAN relaxation of the glass in our DFT code, 6 runs (126 atoms): 146 to 790 s each on 16 vCPUs (AMD EPYC).", "levels of the glass in our DFT code, once with HSE06 and twice with dielectric-dependent PBE0, 6 runs (126 atoms): 514 to 876 s each on 16 vCPUs (AMD EPYC).", "melt and quench of the insulator on the channel with PET-MAD, 10 runs (303 atoms): 1,223 to 1,751 s each on 16 vCPUs (AMD EPYC).", "r²SCAN relaxation of the stack in our DFT code, 10 runs (393 atoms): 594 to 1,675 s each on 16 vCPUs (Intel Xeon)."]}